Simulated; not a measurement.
{"material": "amorphous SiO₂/largely crystalline HfO₂ with an oxide layer of 75% Eu and 25% Rb", "family": "dipole layers between amorphous silica and largely crystalline hafnia", "design": {"dopant": "Rb", "codopant": "Eu", "share": 75}, "added_cations_1e14_per_cm2": {"Eu": 5.44, "Rb": 1.81}, "method": "Learned potentials made this structure. NEP89 quenched the two films, and PET-MAD relaxed them, and then, with every mass set to 25 u, melted the middle of the stack at 5000 K, held it at 3200 K for 4.5 ps, cooled it to 1400 K in 9 ps and then to 100 K, and relaxed it. r²SCAN in VASP at 420 eV (PAW, Γ point, dipole correction) then relaxed it for up to 12 steps, towards 0.12 eV/Å. Atoms tagged 0 stayed where the potentials put them, and those tagged 2 moved as one body. A threshold shift is the vacuum step of a blank, which is the same stack with a layer of HfO₂, less this stack's. The learned potential is poor for open 4f shells, so it melted Y in place of Eu, and only the DFT relaxation tells the two apart. There Eu is trivalent, with its 4f electrons held in the core, so their levels are left out of the gap. Our DFT code has no PAW file of Eu, Gd or Yb with 4f in the core, so VASP calculated these cells. The undoped ones are our DFT code's.", "check_against_measurements": "This method missed its check: for six elements, differences between mean shifts were 0.32 V off, where 0.25 was allowed and predicting no change gives 0.44. That supports a large change's direction, and not its size. The other quantities are unchecked. No measured shift was compared for Eu. No measured shift was compared for Rb.", "limits": "There is no silicon channel, gate metal or fixed charge, and the layer was put at the interface by hand. The potentials have no explicit long-range electrostatics. PET-MAD's energies favour large dipoles more than r²SCAN's do, so it probably exaggerates differences between layers. The slab's free faces can set its gap. The melt's height is fixed by an assumed volume for each oxide, which the added thickness mostly repeats.", "note": "This is one small glass. Its step scatters from glass to glass by 0.6 to 1.2 V, depending on the layer, so only the mean of many is a prediction. A state's shares are of its weight inside VASP's PAW spheres, and another division would give other shares.", "zero_of_the_shifts": "The blank only adds HfO₂ to HfO₂, which should shift nothing, yet its vacuum step lies 0.26 ± 0.05 V from that of the stack with no layer, for an unknown cause. So the zero of these shifts is unsure by about that much, and those from the blank were mostly more negative than the measured ones.", "threshold_shift_of_all_cells_V": {"mean": -0.809, "standard_error": 0.083, "cells": 127, "mean_from_the_stack_with_no_layer": -0.547}, "r2SCAN": {"vacuum_step_hafnia_less_silica_eV": -0.67, "slab_gap_eV": 3.807, "highest_filled_state_shares": {"Si": 0.0, "O": 0.94, "Hf": 0.06, "Eu": 0.0, "Rb": 0.0}, "lowest_empty_state_shares": {"Si": 0.04, "O": 0.23, "Hf": 0.1, "Eu": 0.61, "Rb": 0.02}, "threshold_shift_V": -1.124, "largest_force_left_eV_per_angstrom": 0.121, "dopants": {"Eu": {"effective_coordination_number": 4.95, "oxygen_bond_angstrom": 2.276, "share_of_its_oxygens_on_Si": 0.48, "share_of_its_oxygens_on_Hf": 0.64}, "Rb": {"effective_coordination_number": 6.31, "oxygen_bond_angstrom": 3.002, "share_of_its_oxygens_on_Si": 0.43, "share_of_its_oxygens_on_Hf": 0.79}}, "Si_O_Si_bridges": 44, "oxygens_on_one_Si": 9, "O_O_bonds": 0}, "structure_from_the_learned_potentials": {"cell_angstrom": [10.5, 10.5, 29.0], "elements": "Si O O Si O O Si O O O O O O O O O O O Si Si O Si O O O O Si Si O O Si O O Si Si O Si O Si Si O O O O Si Si O O O O O O O Si Si O O O Si Si Si O O Si O O O Si O O O Si O O O O Hf O O O O Hf O O O O Hf O O O O O O Hf O Hf O O Hf O O O O Hf Hf Hf Hf Hf O Hf Hf Hf Hf O Hf Hf Hf O Hf O O O O Hf O Hf O O O O O O O O O O Hf O O Hf O Hf O O O Eu O O Eu O Eu O O O O Eu O O Rb Eu Rb Eu", "tags": "001001101000110110010000100110111011001001111000011011011100100101110101111211211112112222121222212212221121211121221122111221112212122211222112111111111111111111", "positions_angstrom": [[9.808, 4.388, 5.953], [6.827, 3.411, 7.747], [2.893, 4.932, 13.159], [0.954, 9.727, 6.4], [6.502, 7.398, 5.404], [4.925, 6.988, 9.816], [3.003, 4.497, 9.051], [2.878, 5.903, 8.309], [8.332, 7.564, 9.733], [0.759, 0.532, 5.415], [5.803, 4.938, 5.956], [9.678, 7.114, 7.408], [6.93, 7.062, 13.627], [4.366, 0.896, 11.583], [9.866, 4.404, 7.568], [2.84, 8.257, 9.16], [9.706, 1.357, 11.936], [4.779, 7.23, 7.242], [6.358, 0.833, 6.388], [8.686, 0.262, 11.185], [8.28, 4.0, 5.559], [10.03, 7.358, 5.845], [0.396, 3.266, 5.46], [7.738, 0.859, 7.287], [6.478, 4.591, 10.085], [0.888, 8.255, 5.719], [6.811, 3.658, 6.15], [10.245, 6.573, 11.087], [2.396, 9.751, 11.313], [4.859, 0.7, 7.105], [0.04, 4.237, 9.031], [2.858, 7.3, 11.768], [5.918, 2.736, 12.636], [3.263, 0.778, 7.539], [5.879, 3.516, 9.065], [3.217, 4.79, 10.646], [3.914, 7.117, 8.585], [10.159, 9.804, 7.422], [5.848, 1.662, 11.438], [6.037, 6.415, 6.6], [4.265, 3.652, 8.566], [0.622, 3.355, 12.825], [5.878, 2.122, 9.889], [1.589, 3.797, 8.822], [3.476, 5.774, 11.861], [0.844, 1.93, 6.265], [7.196, 6.24, 7.758], [6.655, 10.052, 5.407], [10.175, 5.834, 5.278], [1.807, 1.762, 11.166], [10.247, 5.639, 9.77], [2.39, 1.992, 6.828], [0.592, 7.921, 10.685], [2.976, 0.713, 10.756], [7.415, 8.677, 5.802], [8.953, 9.38, 11.95], [10.139, 3.17, 10.231], [3.185, 0.799, 9.168], [9.21, 0.554, 7.934], [8.287, 7.394, 8.177], [0.356, 2.405, 11.483], [6.299, 2.237, 5.544], [8.869, 8.301, 5.157], [2.159, 8.281, 10.61], [10.222, 1.77, 7.465], [4.972, 5.87, 14.982], [7.134, 0.658, 11.555], [5.347, 6.869, 13.767], [7.6, 8.695, 7.444], [9.011, 0.386, 9.569], [2.43, 9.941, 7.068], [1.242, 4.808, 13.304], [6.485, 2.47, 19.476], [7.82, 9.593, 14.548], [1.497, 3.174, 19.361], [6.228, 9.027, 23.831], [5.986, 3.994, 18.273], [7.954, 7.754, 18.159], [2.73, 9.03, 23.833], [9.653, 5.485, 20.119], [3.33, 7.995, 18.693], [2.457, 9.136, 17.353], [5.015, 6.019, 12.368], [4.475, 6.624, 21.829], [4.243, 2.622, 18.238], [5.866, 8.373, 16.594], [4.473, 2.626, 23.405], [9.726, 6.588, 23.79], [0.977, 9.349, 22.02], [2.726, 3.775, 23.843], [0.281, 8.293, 14.234], [6.224, 1.333, 23.776], [7.646, 5.176, 18.11], [2.727, 10.464, 22.3], [0.969, 1.378, 21.82], [6.229, 10.464, 22.303], [4.472, 1.374, 21.82], [6.072, 7.776, 19.805], [9.728, 10.468, 22.306], [9.728, 9.032, 23.838], [1.12, 5.705, 17.521], [4.478, 9.347, 22.014], [7.977, 1.377, 21.824], [4.478, 7.88, 23.41], [0.904, 1.309, 19.547], [8.164, 1.233, 19.564], [0.974, 2.626, 23.41], [3.539, 1.499, 16.684], [6.221, 3.775, 23.833], [0.981, 5.017, 19.399], [7.816, 6.441, 19.658], [0.327, 7.032, 16.006], [7.979, 7.88, 23.411], [6.113, 5.259, 20.139], [6.225, 5.215, 22.309], [2.725, 5.216, 22.316], [4.38, 6.649, 19.697], [4.567, 10.49, 17.951], [0.977, 7.882, 23.415], [9.725, 1.336, 23.781], [6.332, 3.979, 16.271], [9.654, 2.143, 18.72], [8.942, 6.825, 15.38], [9.727, 5.218, 22.316], [7.98, 6.626, 21.828], [6.406, 9.186, 18.38], [9.805, 0.124, 20.224], [6.195, 10.484, 20.152], [7.977, 4.1, 22.023], [7.981, 9.349, 22.018], [2.735, 5.51, 20.195], [2.727, 6.587, 23.786], [2.455, 7.505, 15.77], [2.723, 1.333, 23.771], [0.976, 4.102, 22.028], [6.23, 6.584, 23.781], [8.789, 8.2, 13.59], [7.692, 0.122, 17.986], [4.472, 4.097, 22.018], [7.975, 2.629, 23.41], [9.724, 3.777, 23.842], [4.626, 1.198, 19.674], [2.776, 0.457, 20.173], [0.973, 6.629, 21.832], [1.823, 0.646, 17.714], [2.425, 8.761, 13.971], [4.608, 8.311, 13.787], [0.572, 8.591, 17.221], [7.065, 6.458, 16.403], [8.911, 6.636, 12.014], [5.777, 9.839, 15.042], [5.126, 1.383, 15.416], [0.943, 5.281, 14.804], [3.23, 3.278, 15.736], [0.747, 5.807, 12.15], [3.078, 5.401, 16.369], [4.609, 5.536, 17.967], [3.028, 10.136, 15.559], [9.713, 0.488, 16.223], [5.118, 3.397, 14.58], [8.374, 4.013, 13.177], [6.771, 6.523, 10.77]]}, "structure_after_r2SCAN": {"cell_angstrom": [10.5, 10.5, 29.0], "elements": "Si O O Si O O Si O O O O O O O O O O O Si Si O Si O O O O Si Si O O Si O O Si Si O Si O Si Si O O O O Si Si O O O O O O O Si Si O O O Si Si Si O O Si O O O Si O O O Si O O O O Hf O O O O Hf O O O O Hf O O O O O O Hf O Hf O O Hf O O O O Hf Hf Hf Hf Hf O Hf Hf Hf Hf O Hf Hf Hf O Hf O O O O Hf O Hf O O O O O O O O O O Hf O O Hf O Hf O O O Eu O O Eu O Eu O O O O Eu O O Rb Eu Rb Eu", "tags": "001001101000110110010000100110111011001001111000011011011100100101110101111211211112112222121222212212221121211121221122111221112212122211222112111111111111111111", "positions_angstrom": [[9.808, 4.388, 5.953], [6.827, 3.411, 7.747], [2.623, 4.978, 13.103], [0.954, 9.727, 6.4], [6.502, 7.398, 5.404], [4.921, 7.014, 9.804], [2.968, 4.468, 9.004], [2.878, 5.903, 8.309], [8.494, 7.405, 9.753], [0.759, 0.532, 5.415], [5.803, 4.938, 5.956], [9.678, 7.114, 7.408], [6.678, 7.021, 13.464], [4.284, 0.897, 11.549], [9.866, 4.404, 7.568], [2.824, 8.278, 9.062], [9.617, 1.307, 11.913], [4.779, 7.23, 7.242], [6.358, 0.833, 6.388], [8.613, 0.21, 11.147], [8.28, 4.0, 5.559], [10.03, 7.358, 5.845], [0.396, 3.266, 5.46], [7.738, 0.859, 7.287], [6.423, 4.516, 10.096], [0.888, 8.255, 5.719], [6.811, 3.658, 6.15], [9.993, 6.701, 10.89], [2.28, 9.756, 11.199], [4.859, 0.7, 7.105], [0.025, 4.188, 9.01], [2.73, 7.297, 11.585], [5.916, 2.712, 12.498], [3.263, 0.778, 7.539], [5.857, 3.466, 9.049], [3.079, 4.71, 10.612], [3.914, 7.117, 8.585], [10.159, 9.804, 7.422], [5.799, 1.605, 11.347], [6.037, 6.415, 6.6], [4.265, 3.652, 8.566], [0.386, 3.467, 12.674], [5.826, 2.029, 9.788], [1.568, 3.758, 8.74], [3.236, 5.757, 11.782], [0.844, 1.93, 6.265], [7.196, 6.24, 7.758], [6.655, 10.052, 5.407], [10.175, 5.834, 5.278], [1.714, 1.761, 11.212], [10.233, 5.56, 9.763], [2.39, 1.992, 6.828], [0.471, 7.986, 10.474], [2.884, 0.733, 10.735], [7.415, 8.677, 5.802], [8.859, 9.304, 11.856], [10.078, 3.051, 10.1], [3.122, 0.847, 9.155], [9.21, 0.554, 7.934], [8.287, 7.394, 8.177], [0.224, 2.393, 11.433], [6.299, 2.237, 5.544], [8.869, 8.301, 5.157], [2.042, 8.298, 10.458], [10.222, 1.77, 7.465], [4.673, 5.919, 14.839], [7.041, 0.556, 11.453], [5.081, 6.889, 13.62], [7.6, 8.695, 7.444], [8.98, 0.345, 9.544], [2.43, 9.941, 7.068], [0.952, 4.941, 13.159], [6.193, 2.287, 19.113], [7.548, 9.57, 14.367], [1.122, 3.065, 19.018], [5.922, 8.86, 23.466], [5.735, 3.846, 17.96], [7.686, 7.642, 17.913], [2.424, 8.862, 23.468], [9.33, 5.314, 19.812], [3.126, 7.837, 18.35], [2.267, 9.126, 17.13], [4.777, 5.93, 12.291], [4.168, 6.457, 21.463], [3.944, 2.538, 17.949], [5.526, 8.266, 16.368], [4.167, 2.459, 23.04], [9.42, 6.421, 23.424], [0.67, 9.182, 21.654], [2.42, 3.608, 23.477], [-0.035, 8.392, 14.208], [5.918, 1.166, 23.41], [7.399, 5.003, 17.822], [2.421, 10.297, 21.934], [0.663, 1.211, 21.455], [5.922, 10.297, 21.938], [4.166, 1.206, 21.454], [5.8, 7.591, 19.516], [9.422, 10.301, 21.94], [9.422, 8.864, 23.472], [0.773, 5.707, 17.348], [4.171, 9.18, 21.648], [7.671, 1.21, 21.458], [4.172, 7.713, 23.044], [0.583, 1.189, 19.212], [7.856, 1.058, 19.213], [0.668, 2.459, 23.044], [3.154, 1.531, 16.376], [5.915, 3.608, 23.467], [0.676, 4.914, 19.168], [7.533, 6.272, 19.353], [0.04, 7.097, 15.919], [7.673, 7.713, 23.045], [5.831, 5.075, 19.81], [5.919, 5.048, 21.943], [2.419, 5.048, 21.95], [4.12, 6.485, 19.378], [4.221, 10.382, 17.612], [0.671, 7.715, 23.049], [9.418, 1.169, 23.415], [6.071, 3.901, 15.942], [9.318, 1.982, 18.369], [8.688, 6.804, 15.221], [9.42, 5.051, 21.951], [7.674, 6.459, 21.462], [6.12, 9.017, 18.124], [9.492, -0.025, 19.869], [5.873, 10.327, 19.805], [7.671, 3.933, 21.657], [7.675, 9.182, 21.652], [2.482, 5.342, 19.845], [2.421, 6.42, 23.421], [2.136, 7.541, 15.584], [2.416, 1.166, 23.405], [0.67, 3.935, 21.662], [5.924, 6.418, 23.415], [8.563, 8.158, 13.517], [7.344, -0.024, 17.62], [4.166, 3.93, 21.652], [7.669, 2.462, 23.044], [9.418, 3.61, 23.477], [4.315, 1.057, 19.318], [2.462, 0.28, 19.8], [0.666, 6.462, 21.467], [1.516, 0.648, 17.396], [2.106, 8.802, 13.713], [4.364, 8.328, 13.582], [0.361, 8.61, 17.14], [6.728, 6.344, 16.149], [8.784, 6.617, 12.017], [5.484, 9.891, 14.906], [4.747, 1.451, 15.147], [0.584, 5.349, 14.657], [2.798, 3.26, 15.463], [0.606, 6.015, 12.032], [2.749, 5.404, 16.178], [4.421, 5.409, 17.662], [2.738, 10.153, 15.307], [9.477, 0.388, 15.955], [4.751, 3.452, 14.237], [8.34, 3.924, 13.855], [6.707, 6.434, 10.877]]}, "run_times": ["melt and quench of 2 cells with the learned potential PET-MAD, 64 runs (162 atoms): 2,958 to 5,435 s each on 4 vCPUs (AMD EPYC, Intel Xeon).", "r²SCAN relaxation in VASP, 127 runs (162 atoms): 1,085 to 6,194 s each on 16 vCPUs (AMD EPYC, Intel Xeon).", "HSE06 single point in VASP, 4 runs (162 atoms): 1,265 to 1,934 s each on 16 vCPUs (AMD EPYC, Intel Xeon)."]}